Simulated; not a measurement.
{"formula": "CuSnF5", "space_group": "C2/c", "property": "band gap under pressure", "method": {"name": "r²SCAN, from cells of slightly less and more volume with the shape and atoms relaxed, at 0 K", "program": "dft", "known_error": "In our tests of r²SCAN on nine mostly stiff crystals without moments, the gap's dE/d ln V was on average 1.0 eV from the measured one and its dE/dP 7 meV per GPa, though a soft crystal's error per GPa can be many times that."}, "notes": ["The slopes leave out spin–orbit coupling, which can change them.", "The remaining notes are on the crystal's structure and ground state.", "r²SCAN puts Cu's and Ag's filled d levels too high, so such a compound's gap is typically 1 to 2 eV too narrow, and can close."], "caution": "Some of these results are doubtful; see the notes after them.", "values": {"gap_slope_with_pressure_meV_per_GPa": 0.4, "gap_slope_with_log_volume_eV": -0.01, "least_direct_gap_slope_with_log_volume_eV": -0.08, "hydrostatic_bulk_modulus_GPa": 23.7}, "structure": {"cell": {"a": 8.682, "b": 6.69, "c": 8.032, "beta": 117.47}, "sites": [["Cu", "4e", 0, 0.503, 0.25], ["Sn", "4a", 0, 0, 0], ["F", "4e", 0, 0.9272, 0.25], ["F", "8f", 0.0408, 0.2813, 0.4671], ["F", "8f", 0.2479, 0.4447, 0.8627]], "relaxed_in": "r²SCAN", "starting_structure": "a calculated one from the Alexandria database"}, "ground_state": {"method": "r²SCAN", "program": "dft", "energy_above_hull_meV_per_atom": 95, "band_gap_eV": 0.1, "band_gap_with_spin_orbit_eV": 0.09, "magnetic_order": "none"}, "notes_on_the_results": {"notes": ["With 1% less and more volume (steps of 0.01 in ln V), and the shape and atoms relaxed, the pressure changes by +0.25 and −0.23 GPa, which is a bulk modulus of 23.7 GPa. Each 1% of volume changes a by 0.28%, b by 0.71% and c by 0.11%, and the angles too.", "The r²SCAN gap changes by 0 meV when squeezed and by 0 meV when stretched, so dE/d ln V is −0.01 eV and dE/dP is 0.4 meV per GPa.", "The least direct gap changes by +1 meV when squeezed and by −1 meV when stretched, so its dE/d ln V is −0.08 eV and its dE/dP is 3.4 meV per GPa.", "Its elastic constants didn't settle whether the structure is mechanically stable, and these results are for it with its symmetry kept.", "A slope of under 1 eV in the volume is within the method's error, so even its sign is unsure."]}, "run_times": {"this_property": ["r²SCAN relaxation in a fixed cell, 9 runs (14 atoms, 486 k-points): from 16 s (1 step) to 43 s (5 steps) on 16 vCPUs (AMD EPYC), summing to 4.3 min.", "r²SCAN single point with band energies, 3 runs (14 atoms, 245 k-points): from 15 s (bands at 284 k-points) to 18 s (bands at 322 k-points) on 16 vCPUs (AMD EPYC), summing to 49 s.", "Together these used 81 vCPU-minutes."]}}